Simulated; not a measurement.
{"formula": "Cs3CaGe2Br9", "space_group": "P-3m1", "property": "spin–orbit splittings at the band edges", "method": {"name": "r²SCAN with spin–orbit coupling", "program": "dft", "known_error": "In our tests on 11 semiconductors with no atom heavier than tellurium, r²SCAN's split-off energies were typically 5% under the measured ones (in Carrier and Wei, arXiv:cond-mat/0403409), while its gaps are usually too narrow, and its spin splittings have had only one test against measurement (Sakano et al., arXiv:1205.3005)."}, "notes": ["The bands, and so the gap, were made self-consistent with spin–orbit coupling, with no atom moved.", "The crystal has an inversion, which with time reversal keeps every level twofold, so no band's spins are split.", "The remaining notes are on the crystal's structure and ground state.", "The gap of a halide in r²SCAN+rVV10 is typically 25 to 35% too narrow, by our tests."], "values": {"r²SCAN_gap_without_the_coupling_eV": 2.4, "r²SCAN_gap_with_the_coupling_eV": 2.36, "valence_top_at": "Γ", "conduction_bottom_at": "Γ", "valence_spin_splitting_meV": 0, "valence_spin_splitting_coefficient_α_eV_Å": 0, "conduction_spin_splitting_meV": 0, "conduction_spin_splitting_coefficient_α_eV_Å": 0}, "structure": {"cell": {"a": 7.865, "c": 9.633}, "sites": [["Cs", "1a", 0, 0, 0], ["Cs", "2d", "1/3", "2/3", 0.3324], ["Ca", "1b", 0, 0, 0.5], ["Ge", "2d", "1/3", "2/3", 0.8392], ["Br", "3e", 0.5, 0, 0], ["Br", "6i", 0.1694, 0.8306, 0.6703]], "relaxed_in": "r²SCAN+rVV10", "starting_structure": "a calculated one from the Alexandria database"}, "ground_state": {"method": "r²SCAN+rVV10", "program": "dft", "energy_above_hull_meV_per_atom": 23, "magnetic_order": "none"}, "notes_on_the_results": {"notes": ["Without the coupling, the conduction edge at Γ has three levels within 313 meV. With it, the second pair of levels there lies 299 meV higher than the first, and the third 387 meV higher. The closest fit to one threefold level has a split-off energy of 162 meV. That doesn't count as a value, since levels so far apart may be unrelated, and fit by chance.", "Without the coupling, the valence edge isn't a threefold level that lies clear of the other bands, so it gets no split-off energy."]}, "run_times": {"this_property": ["r²SCAN single point, 2 runs (15 atoms): 13 s (18 k-points) and 24 s (100 k-points) on 4 vCPUs (Intel Xeon).", "r²SCAN single point with band energies (15 atoms, 18 k-points, bands at 44 k-points): 19 s on 16 vCPUs (Intel Xeon).", "r²SCAN single point with band energies (15 atoms, 18 k-points, bands at 3 k-points): 16 s on 4 vCPUs (Intel Xeon).", "r²SCAN+SOC single point with band energies (15 atoms, 18 k-points, with a search for the band edges over many further k-points): 25 s on 16 vCPUs (Intel Xeon).", "Together these used 15 vCPU-minutes."]}}